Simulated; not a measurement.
{"formula": "Sr2CaBi2Cu2O8", "space_group": "Ccc2", "property": "orbital make-up of the electronic states", "method": {"name": "r²SCAN+U+rVV10 (U = 3 eV on Cu), with Löwdin's projections of the states", "program": "our DFT code", "known_error": "In our tests on eleven compounds of Cr to Ni, VASP's U, which acts on other orbitals than our DFT code's, gave the d states 1 to 9 points more of the valence edge, in one made the lowest empty state another band's, and moved the d states' centre up by up to 0.4 eV and the anion's p down by up to 0.6 in the five where those were compared, while another choice of orbitals often changes a share by 10 to 60% of itself."}, "notes": ["Our DFT code projects the states on free atoms' orbitals, made orthogonal by Löwdin's method, and our own script averages over energy, so counts and shares are approximate.", "A shell's centre is the mean energy of the middle 80% of its filled states, over all its element's atoms, and its marks are the means around their 10% and 90% points. Its count includes its share of the bonds, so a formally empty shell has one too.", "What a shell has below the lowest energy that is counted, as in the 2s bands of N, O and F, is left out, so its count can be short.", "Energies are from the valence-band top, and states are counted down to −12 eV, or −17 for Bi 6s. A shell may have gaps between its marks, so its centre is a mean and needn't be a level. Weight in a distant band can pull a mark far out, and the centre too.", "The U lowers the filled states of the shell that it acts on and raises the empty ones, so these figures depend on its size.", "The shares of the highest filled and the lowest empty state are means over any states that are degenerate with them. Those within 0.3 eV can differ, since a flatter band nearby can outweigh that state.", "The rest of the states lies in shells that aren't named, such as most elements' outer s, or in no orbital, as between the atoms. Most metals' empty p shells aren't projected on, so their neighbours' counts and shares take in part of that weight.", "The empty d shells of Sr and Ca are projected on for the shares, and not for the counts.", "The d shells of Sr and Ca are wide enough to take in part of the neighbours' states, so their weight in the filled states can be too high.", "These states are calculated without spin–orbit coupling, which would split Bi 6p.", "The remaining notes are on the crystal's structure and ground state.", "In our tests on ten oxides and oxychlorides of divalent Cu, the gap in r²SCAN with a U missed measured ones by 0.4 eV on average, and was from 1.0 too narrow to 0.4 too wide.", "r²SCAN+U+rVV10 can choose the wrong magnetic order, or give one to a crystal that really has none.", "Where Cu is beyond divalent, the gap and the moments can be false: r²SCAN with a U gave both to LaCuO₃, whose films are paramagnetic metals (Wang et al., arXiv:2504.07369, 2025)."], "caution": "The crystal's structure or ground state is in some doubt; see the notes after the results.", "structure": {"cell": {"a": 5.433, "b": 31.061, "c": 5.358}, "sites": [["Sr", "8d", 0.2462, 0.1451, 0], ["Ca", "4c", 0.25, 0.25, 0.0006], ["Bi", "8d", 0.231, 0.4478, 0.5326], ["Cu", "8d", 0.2496, 0.2989, 0.5004], ["O", "8d", 0.0003, 0.3013, 0.2501], ["O", "8d", 0.0005, 0.2003, 0.7509], ["O", "8d", 0.1459, 0.4444, 0.9249], ["O", "8d", 0.2214, 0.1159, 0.4958]], "relaxed_in": "r²SCAN+U+rVV10 (U = 3 eV on Cu)", "starting_structure": "a calculated one from the Alexandria database"}, "values": {"filled_shells": {"Bi 6s": {"electrons_per_atom": 1.6, "centre_eV": -10.57, "lower_mark_eV": -11.9, "upper_mark_eV": -4.2}, "Bi 6p": {"electrons_per_atom": 1.6, "centre_eV": -5.23, "lower_mark_eV": -7.0, "upper_mark_eV": -3.2}, "Cu 3d": {"electrons_per_atom": 9.2, "centre_eV": -4.06, "lower_mark_eV": -5.8, "upper_mark_eV": -1.7}, "O 2p": {"electrons_per_atom": 5.2, "centre_eV": -3.54, "lower_mark_eV": -6.0, "upper_mark_eV": -1.4}}, "shares_within_0.3_eV_of_the_valence_band_top_percent": {"O 2p": 72, "Cu 3d": 23, "the rest": 4}, "shares_within_0.3_eV_of_the_conduction_band_bottom_percent": {"Bi 6p": 60, "O 2p": 22, "Sr 4d": 3, "Bi 6s": 2, "the rest": 13}, "shares_of_the_highest_filled_state_percent": {"O 2p": 75, "Cu 3d": 21, "the rest": 3}, "shares_of_the_lowest_empty_state_percent": {"Bi 6p": 60, "O 2p": 21, "Bi 6s": 3, "Sr 4d": 2, "the rest": 13}}, "ground_state": {"method": "r²SCAN+U+rVV10", "program": "our DFT code", "energy_above_hull_meV_per_atom": 20, "magnetic_order": "antiferromagnetic"}, "notes_on_the_results": {"notes": ["The remaining notes are on the crystal's structure and ground state.", "The electrons with a U may settle in several states, and this is the lowest that a search found in this cell."]}, "run_times": {"this_property": ["Our DFT code, r²SCAN+U+rVV10 single point with density of states, 2 runs (30 atoms, 6×6×6 k-mesh, 11×11×11 k-mesh for the density of states, spin-polarised): 18 to 20 min each on 16 vCPUs (AMD EPYC).", "Of these, the runs added for the analysis of the shells (methods run: r²SCAN+U+rVV10) used 4.9 vCPU-hours.", "Of these, the runs added for the analysis of the band edges (methods run: r²SCAN+U+rVV10) used 5.3 vCPU-hours.", "A calculation may also rest on runs that weren't added for it."]}}